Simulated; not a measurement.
{"formula": "Ga7AlP8", "space_group": "F-43m", "property": "lattice thermal conductivity", "of": {"temperature_K": 300}, "method": {"name": "the phonons' Boltzmann equation with three-phonon, four-phonon and isotope scattering, and wave-like tunnelling between branches, on forces from r²SCAN", "program": "The DFT code, phono3py 4.13 and FourPhonon 1.3, with our own scripts for the force constants", "known_error": "In our test of r²SCAN near 300 K on 44 crystals that are bonded in three dimensions, it lay typically 13% above single crystals' measured values and 50% above polycrystals', and one in ten was off by a factor of 2."}, "notes": ["The conductivity is the ordered model's. Scattering by disorder is left out, so the disordered alloy's may be several times lower, above all where it mixes unlike masses.", "The conductivity is a mean over directions, for the perfect lattice as it is at 0 K, whether or not that survives to this temperature.", "The force constants were fitted to the forces in 54 randomly displaced supercells, with Born charges found by perturbation theory with r²SCAN.", "The strongest bonds set the cubic forces' share, which says little of a loosely held atom.", "The carriers' medians are weighted by the heat that each mode carries, and that of the free path needn't be the product of the other two. These medians follow whichever modes still carry the heat, so more scattering can raise them.", "Branches are counted from the lowest at each wavevector.", "The phonons' mesh has 343 wavevectors, and a listed mode's share of the heat is that of all its equivalent wavevectors together. The modes nearest Γ also stand for the longer waves that the mesh misses, so their shares, and those of the lowest frequencies, depend on the mesh.", "Tunnelling between branches is in the conductivity, and is left out of the shares of the heat and of the medians. Tunnelling isn't calculated again for any figure in grains, with one isotope or without four-phonon scattering.", "The grains' walls are taken to scatter every phonon.", "This cell is nearly made up of copies of a smaller one, whose branches it folds together, so tunnelling's share isn't settled. In our test, on structures that a learned potential relaxed and with its forces, practically pure MgO, Si and AlN in cells of 16 to 64 atoms got 11 to 25% less conductivity than in their own cells, and up to 22% of it counted as tunnelling, against under 1%.", "Wavevectors q are in the reciprocal axes of the conventional cell.", "The remaining notes are on the crystal's structure and ground state.", "The gap in r²SCAN is typically 20 to 30% too narrow, by our tests."], "values": {"conductivity_W_per_m_K": 63, "isotopically_pure_conductivity_W_per_m_K": 67, "conductivity_in_100_nm_grains_W_per_m_K": 13, "lattice_thermal_diffusivity_mm2_per_s": 36, "isochoric_heat_capacity_MJ_per_m3_K": 1.76, "heat_carriers": {"median_free_path_nm": 670, "median_speed_km_per_s": 3.2, "median_lifetime_ps": 210, "percent_of_heat_capacity_that_carries_half_the_heat": 1.1}, "frequency_below_which_heat_is_carried_cm-1": {"50%": 54, "90%": 100}, "percent_of_heat_by_frequency_cm-1": {"0 to 40": 18, "40 to 60": 35, "60 to 80": 27, "80 to 100": 11, "100 to 120": 5, "120 to 140": 2, "over 140": 3}, "percent_of_heat_by_branch": {"1": 35, "2": 26, "3": 24, "4": 4, "5": 1, "6": 1, "7 to 48": 10}, "modes_that_carry_the_most_heat": [{"branch": 3, "at": "q = (2/7, 0, 0)", "equivalent_wavevectors": 6, "frequency_cm-1": 53, "speed_km_per_s": 5.9, "lifetime_ps": 470, "percent_of_heat": 9.7}, {"branch": 3, "at": "q = (1/7, 1/7, 1/7)", "equivalent_wavevectors": 8, "frequency_cm-1": 52, "speed_km_per_s": 6.7, "lifetime_ps": 200, "percent_of_heat": 7.6}, {"branch": 1, "at": "q = (3/7, 1/7, 1/7)", "equivalent_wavevectors": 24, "frequency_cm-1": 52, "speed_km_per_s": 3.6, "lifetime_ps": 230, "percent_of_heat": 5.7}, {"branch": 2, "at": "q = (1/7, 1/7, 1/7)", "equivalent_wavevectors": 8, "frequency_cm-1": 26, "speed_km_per_s": 3.3, "lifetime_ps": 600, "percent_of_heat": 5.4}, {"branch": 1, "at": "q = (1/7, 1/7, 1/7)", "equivalent_wavevectors": 8, "frequency_cm-1": 26, "speed_km_per_s": 3.3, "lifetime_ps": 600, "percent_of_heat": 5.4}, {"branch": 1, "at": "q = (4/7, 2/7, 0)", "equivalent_wavevectors": 24, "frequency_cm-1": 63, "speed_km_per_s": 3.1, "lifetime_ps": 320, "percent_of_heat": 5.2}, {"branch": 2, "at": "q = (3/7, 1/7, 1/7)", "equivalent_wavevectors": 24, "frequency_cm-1": 53, "speed_km_per_s": 3.2, "lifetime_ps": 210, "percent_of_heat": 3.9}, {"branch": 1, "at": "q = (2/7, 2/7, 0)", "equivalent_wavevectors": 12, "frequency_cm-1": 38, "speed_km_per_s": 2.9, "lifetime_ps": 440, "percent_of_heat": 3.7}], "heat_capacity_weighted_anharmonic_linewidth_percent_of_frequency": 0.59, "cubic_forces_at_classical_thermal_displacements_percent_of_harmonic": 15, "four_phonon_percent_of_heat_carrying_phonons_scattering": 10, "tunnelling_percent_of_conductivity": null}, "structure": {"cell": {"a": 10.912}, "sites": [["Ga", "4a", 0, 0, 0], ["Ga", "24g", 0.0001, 0.25, 0.25], ["Al", "4b", 0.5, 0.5, 0.5], ["P", "16e", 0.375, 0.375, 0.375], ["P", "16e", 0.875, 0.875, 0.875]], "relaxed_in": "r²SCAN", "starting_structure": "an ordered model of a disordered alloy, made by putting other elements into a structure from the Materials Project or the Crystallography Open Database and relaxing it with the learned potential PET-OMat"}, "ground_state": {"method": "r²SCAN", "program": "dft", "energy_above_hull_meV_per_atom": 2, "magnetic_order": "none"}, "notes_on_the_results": {"notes": ["The conductivity would be 11% higher without four-phonon scattering, and 1% lower in the relaxation-time approximation.", "Our own correction for the longest sound waves, which phono3py's mesh samples poorly, gives 16% of the conductivity.", "A separate calculation of its harmonic spectrum, by frozen waves, found no imaginary mode at its own wavevectors."]}, "run_times": {"this_property": ["Drawing of randomly displaced supercells: 1 s on 4 vCPUs (Intel Xeon).", "r²SCAN single point, 58 runs: from 7 s (48 atoms, 9 k-points) to 42 s (80 atoms, 9 k-points) on 16 vCPUs, summing to 15 min.", "r²SCAN DFPT permittivity and Born charges with their ground state (16 atoms, 4×4×4 k-mesh, 4×4×4 k-mesh for the density and further k-points of its own for the field's response): 19 s on 16 vCPUs (AMD EPYC).", "phono3py and FourPhonon, phonon Boltzmann transport with three-phonon scattering and randomly sampled four-phonon processes, after a fit of force constants to given forces (16 atoms, 343 three-phonon q-points): 58 s on 16 vCPUs (AMD EPYC).", "Together these used 4.4 vCPU-hours."]}}